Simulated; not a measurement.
{"formula": "CsTlZn2Cl8", "space_group": "R-3", "property": "band gap", "method": {"name": "HSE06, without phonons or spin–orbit coupling, but for the values that name the coupling", "program": "dft", "known_error": "In our tests on 31 oxides and halides of Zn, Cd, Ga, In, Ge, Sn or Sb, HSE06's gap was nearly always narrower than the measured one, by 0.55 eV on average."}, "notes": ["HSE06's band edges were sought on its k-mesh, at points where the ground state's bands lie at or near their edges, and where its own levels pointed to a narrower gap. So a place that symmetry doesn't fix is usually taken from those bands, and is only rough.", "The change that spin–orbit coupling makes to the gap is from HSE06 made self-consistent with it.", "Coordinates of k are in the reciprocal axes of the conventional cell."], "caution": "The crystal's structure or ground state is in some doubt; see the notes after the results.", "values": {"band_gap_eV": 2.57, "gap_type": "indirect", "valence_top_at": "near k = (0.33, 0.33, 0.55)", "conduction_bottom_at": "Γ", "least_direct_gap_eV": 2.62, "least_direct_gap_at": "Γ", "band_gap_with_spin_orbit_eV": 2.55, "gap_type_with_spin_orbit": "indirect, but nearly direct", "least_direct_gap_with_spin_orbit_eV": 2.58}, "structure": {"cell": {"a": 6.324, "c": 27.596}, "sites": [["Cs", "3a", 0, 0, 0], ["Tl", "3b", 0, 0, 0.5], ["Zn", "6c", 0, 0, 0.2492], ["Cl", "6c", 0, 0, 0.3284], ["Cl", "18f", 0.0104, 0.3472, 0.7788]], "relaxed_in": "r²SCAN+rVV10", "starting_structure": "a calculated one from the Alexandria database"}, "ground_state": {"method": "r²SCAN+rVV10", "program": "dft", "energy_above_hull_meV_per_atom": 26, "band_gap_eV": 1.75, "band_gap_with_spin_orbit_eV": 1.74, "magnetic_order": "none"}, "notes_on_the_results": {"notes": ["The remaining notes are on the crystal's structure and ground state.", "The crystal's relaxation moved far from the starting structure."]}, "run_times": {"this_property": ["HSE06 single point with band energies, 2 runs (12 atoms): 16 s (16 k-points, bands at 2 k-points) and 18 s (32 k-points, bands at 3 k-points) on 16 vCPUs (Intel Xeon).", "HSE06+SOC single point with band energies (12 atoms, 16 k-points, bands at 2 k-points): 2.4 min on 16 vCPUs (Intel Xeon).", "Together these used 47 vCPU-minutes."]}}